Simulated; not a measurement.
{"formula": "BaInGaF6", "space_group": "P3m1", "property": "point defect", "of": {"defect": "O on F's site", "site": ["F", "3d", 0.8302, 0.1698, 0.4653]}, "method": {"name": "HSE06 supercell at one k-point, with the atoms held where r²SCAN left them after a search in PBEsol, and corrected for its size", "program": "VASP 6.6.1, with our DFT code for the band gap and the permittivities, and pydefect 0.10.1 for the correction"}, "notes": ["Charges from +1 to −1 were calculated, in a supercell of 54 atoms whose images lie 9.9 Å apart. There, at one mean-value k-point, away from Γ, VASP relaxed eleven defect structures with PBEsol, and then, with r²SCAN, the best at each charge that the defect held. A relaxation stops, often at its first step in the second functional, once it is predicted to gain under 4 meV more in the first or 8 meV in the second, and that gain is counted. One that runs out of steps may have up to 50 meV left. The size correction (after Kumagai and Oba) uses a static permittivity of 19 to 29 by axis. Of two sites it is on the one that is lowest at a charge of −1, by 0.08 eV in PBEsol. Its other charges were started only there, and on another site its levels may differ.", "Only the nearest neighbours are listed, so longer bonds may be left out.", "The remaining notes are on the crystal's structure and ground state.", "The gap of a halide in r²SCAN is typically 25 to 35% too narrow, by our tests."], "caution": "Some of these results are doubtful; see the notes after them.", "values": {"host_band_gap_eV": 4.81, "stable_charges": [1, -1], "transition_levels": [{"charges": "+1/-1", "above_valence_band_eV": 1.62, "below_conduction_band_eV": 3.19}]}, "structure": {"cell": {"a": 5.736, "c": 4.709}, "sites": [["Ba", "1a", 0, 0, 0], ["In", "1b", "1/3", "2/3", 0.4682], ["Ga", "1c", "2/3", "1/3", 0.6732], ["F", "3d", 0.5093, 0.4907, 0.9032], ["F", "3d", 0.8302, 0.1698, 0.4653]], "relaxed_in": "r²SCAN", "starting_structure": "a calculated one from the Alexandria database"}, "ground_state": {"method": "r²SCAN", "program": "our DFT code", "energy_above_hull_meV_per_atom": 43, "magnetic_order": "none"}, "notes_on_the_results": {"notes": ["VASP then ran HSE06 on three of the defect's structures and on the perfect cell, with the atoms held. Those are the states that were stable in r²SCAN or might become so, and the hybrid hasn't tested any other charge. The valence-band top is the perfect cell's highest level, moved by r²SCAN's step from its k-point to the true top, and the gap of 4.8 eV is HSE06's by our DFT code.", "As the Fermi level rises through the gap, the defect's charge goes from +1 to −1. (+1/−1) lies 1.62 eV above the valence-band top and 3.19 eV below the conduction-band bottom. It takes more than one electron at once (negative U), and there the charge 0 lies 0.21 eV higher.", "Counting from the valence-band top, the study from r²SCAN's energies, in the same gap, has (+1/−1) at 1.54 eV.", "At a charge of −1, it has 1 Ga at 1.85 Å and 1 Ba at 2.79 Å, where F had 1 Ga at 1.90 Å and 1 Ba at 2.76 Å. At a charge of +1, it has 1 Ga at 1.87 Å, 1 In at 2.03 Å and 1 Ba at 2.76 Å, where F had 1 Ga at 1.90 Å and 1 Ba at 2.76 Å, and lies 0.7 Å off the site, and 2 F atoms have moved 0.9 to 1.0 Å towards the defect's site.", "At a charge of +1 at least one starting structure didn't settle, or rearranged the whole cell, and is left out.", "HSE06 often makes so wide a gap too narrow, by a few tenths of an eV or, in the widest, by over 2 eV, so levels may lie further from one edge or both than is given, and one just inside the true gap may be missed."], "on_the_method": {"known_error": "Only two deep acceptors' levels were checked, which were 0.06 and 0.13 eV deeper than measured."}}, "run_times": {"this_property": ["Our DFT code, r²SCAN single point (9 atoms, 80 k-points): 8 s on 4 vCPUs (Intel Xeon).", "Our DFT code, HSE06 single point (9 atoms, 48 k-points): 15 s on 16 vCPUs (Intel Xeon).", "Our DFT code, r²SCAN single point with band energies (9 atoms, 150 k-points, bands at 4 k-points): 9 s on 4 vCPUs (Intel Xeon).", "Our DFT code, r²SCAN DFPT Γ-point phonons, permittivity and Born charges with their ground state (9 atoms, 80 k-points, further k-points of its own for the field's response): 34 s on 16 vCPUs (Intel Xeon).", "pydefect, finite-size charge corrections, 12 runs: 2 to 3 s each on 4 vCPUs, summing to 25 s.", "Its runs, timed or not, include those on the perfect crystal, and the semilocal search for the defect's structures."]}}